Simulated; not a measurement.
{"formula": "CoRu4Ir4", "space_group": "I4/mmm", "property": "electric field gradients and quadrupole couplings", "method": {"name": "r²SCAN", "program": "dft", "known_error": "These runs use the DFT code's usual PAW data, as the ground state did."}, "notes": ["The gradients are for atoms at rest. Vzz is the tensor's principal value of largest size. A coupling is the size of eQVzz/h, for the isotope's tabulated quadrupole moment Q (Stone, IAEA, INDC(NDS)-0833, 2021).", "Spin–orbit coupling is left out, which can move the gradients at and beside Ir. In our tests it moved some heavy elements' by next to nothing, and Bi's in Bi₂Se₃ by over half.", "The gradients are those of the magnetic state, whose order, uneven filling of the orbitals or slight distortion can give a site a gradient or an asymmetry that the structure's symmetry forbids. Where it makes a site's atoms differ, the largest is given. An NQR line leaves out the hyperfine field of that order, which would split it.", "The remaining notes are on the crystal's structure and ground state.", "r²SCAN puts the magnetic metals Cr, Fe and Co too low in energy beside many of their compounds, so one that has been made can seem unstable, most of all where that element is among its competing phases.", "r²SCAN can give a metal moments that are too large, or that the real one lacks, and can choose the wrong order."], "caution": "Some of these results are doubtful; see the notes after them.", "structure": {"cell": {"a": 8.039, "c": 3.779}, "sites": [["Co", "2a", 0, 0, 0], ["Ru", "8i", 0.3373, 0, 0], ["Ir", "8h", 0.3331, 0.3331, 0]], "relaxed_in": "r²SCAN", "starting_structure": "a calculated one from the Alexandria database"}, "values": {"sites": {"Co": {"Vzz_1e21_V_per_m2": -0.89, "asymmetry": 0.0, "isotope": "59Co", "quadrupole_coupling_size_MHz": 9.02, "highest_NQR_line_MHz": 1.93}, "Ru": {"Vzz_1e21_V_per_m2": 2.13, "asymmetry": 0.18, "isotope": "101Ru", "quadrupole_coupling_size_MHz": 23.7, "highest_NQR_line_MHz": 7.06}, "Ir": {"Vzz_1e21_V_per_m2": 3.96, "asymmetry": 0.39, "Vzz_axis": "along c", "isotope": "191Ir", "quadrupole_coupling_size_MHz": 78.2, "highest_NQR_line_MHz": 40.1}}}, "ground_state": {"method": "r²SCAN", "program": "dft", "energy_above_hull_meV_per_atom": 72, "magnetic_order": "ferromagnetic"}, "notes_on_the_results": {"notes": ["By Löwdin's projections in the DFT code, Ir's d orbitals hold 7.84 electrons, and dxy + dx²−y² − (dxz + dyz)/2 − dz² is −0.01, with z along the axis of Vzz. These counts move charge from anions to cations, so they compare only between sites with like neighbours, and to about 0.03 electron. A positive imbalance makes Vzz more positive, but uneven p orbitals, which aren't counted, often outweigh it.", "The gradient at Ir is less sure than the known error says.", "At Co and Ru, a coarser mesh of k-points may change the gradient by up to a quarter, or by 0.04 × 10²¹ V/m² where it is small."]}, "run_times": {"this_property": ["r²SCAN single point with electric field gradients (9 atoms, 3,000 k-points, spin-polarised): 75 s on 16 vCPUs (Intel Xeon).", "r²SCAN single point with electric field gradients on a coarser k-mesh as a check, 3 runs (9 atoms, 1,536 k-points, spin-polarised): 2.1 to 5.5 min each on 4 vCPUs (Intel Xeon), summing to 10 min.", "r²SCAN search for the lowest filling of the orbitals with electric field gradients on a coarser k-mesh as a check (9 atoms, 1,536 k-points, spin-polarised): 5.8 min on 4 vCPUs (Intel Xeon).", "r²SCAN single point (9 atoms, 1,280 k-points, spin-polarised): 70 s on 16 vCPUs (Intel Xeon).", "Together these used 1.7 vCPU-hours."]}}